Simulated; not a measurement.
{"step": "Sc(MeCp)3* → Sc(MeCp)2* + (MeCp)*", "covered_by": "Al*, 31 in the cell, or 15.3 a nm²", "abbreviations": {"MeCp": "methylcyclopentadienyl, C6H7"}, "face": "Al₃Sc(111)", "about": "Part of a network of reactions for the thermal atomic layer deposition of Al3Sc on itself. The slab was cut from the crystal at rev-vdW-DF2's lattice (a = 4.094 Å), and is 7.3 Å thick, with its lowest 50% of atoms held and Al and Sc outermost. In rev-vdW-DF2 it had the lowest surface energy of 9 endings of 5 low-index faces that aren't polar, each in its smallest cell, at chemical potentials midway between those of the film's equilibria with its two neighbouring solids. In rev-vdW-DF2's tests of this slab with Cl, CO and an adatom, a finer k-mesh than the energies' moved an energy of adsorption by up to 0.03 eV (2.3%), a wider cell (where the site was the same) by 0.04 eV (2.8%), and more held layers by 0.11 eV (7.6%), where the percentages are of those energies' mean size.", "method": "Plane-wave PAW DFT in our DFT code. rev-vdW-DF2 made the structures and vibrations, from starts that learned potentials proposed, and r²SCAN+rVV10, optB88-vdW and RPBE are single points on those structures. optB88-vdW is close kin to rev-vdW-DF2, so their agreement shows little. RPBE has no dispersion, so it binds large fragments too weakly, to the slab and to each other. A star marks what is adsorbed. Energies are electronic, with no zero-point energy unless they say so. PET-MAD ran with D3 dispersion. The slab is Al84Sc28, with its lowest 56 atoms held, in a cell of 2.03 nm² by 32.5 Å, with a dipole correction. Its k-mesh is 2×2 shifted for structures and 2×2 shifted for energies, which are extrapolated from a Gaussian smearing of 0.2 eV. Each energy had a search for lower electronic states. rev-vdW-DF2's also tested for a magnet, and the other methods have spin only where it found one. In a bond or a structure the slab's atoms are marked (s) and the layer's (l), and z is from the slab's highest atom under the layer alone. Atoms count as bonded within 1.22 times the sum of their covalent radii plus 0.1 Å, and hollows of different stacking aren't told apart. Wavenumbers are with the slab held still, so by the reduced mass the stretch of a bond to one of its atoms is too low, by up to about half where that atom is much the lighter. The layer is held still too, so the stretch of a heavy atom's bond to one of its light atoms can be several times too low. The layer serves as the surface. Its atoms stay near their places in the lowest arrangement found in which all touch the slab, and none of the slab's moves by over about 1.8 Å. Each energy is taken against that layer alone. Whatever the equation names is added to the whole layer. Whether such a layer would form, or last at a process's temperature, isn't tested here. Each reactant and product is at its lowest found, in a cell of its own with the whole layer. But Sc(MeCp)3* was sought by landing the free molecule, so a lower form may lie behind a barrier. A path may pass through such a form, and the values still count from the given one.", "the_layer_alone_in_rev-vdW-DF2": {"copies_by_their_bonds": {"Al to 2 Al and 1 Sc": 12, "Al to 2 Al": 6, "Al to 1 Al": 6, "Al to 1 Al and 1 Sc": 6, "Al to 1 Sc": 1}, "contacts_of_bonding_length_between_copies": {"Al–Al": 93}}, "search": "The learned potential PET-MAD began 32 scans, and refined the lowest. DFT tried 4 of its lowest paths, and a lower one may exist. Moves between sites are taken to be faster than the step.", "known_errors": ["Against 15 barriers of small molecules on Ru, Rh, Ir and NiAl, derived from measurements (three are those of functionals that match molecular beams, one of them RPBE), the mean absolute error was 0.41 eV (46% of the mean size) in rev-vdW-DF2, 0.50 (55%) in r²SCAN+rVV10, 0.35 (39%) in optB88-vdW and 0.16 (18%) in RPBE. On average rev-vdW-DF2 put the 7 from the gas 0.56 eV (77%) too low, the 5 splittings on the surface 0.29 eV (31%) too low and the 3 recombinations 0.28 eV (22%) too high. In rev-vdW-DF2, 29 differences between them of over 0.2 eV (0.87 on average) were 58% off, and 86% had the right sign. So rev-vdW-DF2 missed our pass mark (0.2 eV and 25%, with differences under 50% off and 85% right in sign). RPBE met it. Trends between faces are barely tested. No measured case had a halogen, a precursor or a large ligand, or was on Mo or a silicide.", "In all 26 whole reactions that were checked against tabulated enthalpies (of metal halides, carbonyls and RuO₄), all four methods put the way from the gaseous precursor to the film too far uphill, by a mean 1.6 to 1.9 eV a molecule (47% to 57% of the mean size). Their spread doesn't show this error, and how it's shared among the steps is unknown.", "That check is of clean faces. Among spectators only two values were checked, water's binding among O on Ru and CO's barrier to burning among O on Rh (with 0.44 of a layer, against the measured 0.5), and the mean absolute error was 0.18 eV (20% of the mean size) in rev-vdW-DF2, 0.33 (37%) in r²SCAN+rVV10, 0.18 (21%) in optB88-vdW and 0.27 (30%) in RPBE. These are too few for a pass.", "A lower arrangement may exist. A fragment that is no step's reactant has seldom had such a start.", "Of 161 random states and tops on covered faces, a search twice as long from another seed found one lower by over 0.1 eV for 29 (18%), by 1.12 eV at most, and only a higher one for 25. It found one for 1 of the 2 that had none.", "In 14 random cases with no spin in the narrower cells, VASP's r²SCAN+rVV10 gave the saddles' heights over their two ends within 0.008 eV of this program's on average (1.0% of their mean size), and 0.04 eV at worst."], "outcome": "On the lowest proposed path DFT couldn't converge this step's saddle, so the barrier is only an estimate, which may be too high or too low. The top is no stationary point: DFT relaxed it with its reacting coordinates held where PET-MAD's path was highest, and with springs on any other bond within the adsorbate that was about to part. Its distances from the slab were held too, as a first relaxation slid away from that point or was otherwise unsound. ", "in_rev-vdW-DF2": {"apart": {"Sc(MeCp)3*": "C to 1 Al"}, "at_the_top": {"bonds_to_the_slab_Å": {"Sc1–Al(l)": [3.38], "C37–Al(l)": [2.18], "C39–Al(l)": [2.27]}, "own_bonds_Å": {"Sc1–C6": 2.54, "C2–C6": 1.5, "Sc1–C7": 2.49, "C6–C7": 1.43, "Sc1–C9": 2.45, "C7–C9": 1.42, "Sc1–C11": 2.43, "C9–C11": 1.41, "Sc1–C13": 2.47, "C6–C13": 1.42, "C11–C13": 1.42, "Sc1–C19": 2.49, "C15–C19": 1.5, "Sc1–C20": 2.47, "C19–C20": 1.42, "Sc1–C22": 2.47, "C20–C22": 1.42, "Sc1–C24": 2.46, "C22–C24": 1.42, "Sc1–C26": 2.47, "C19–C26": 1.42, "C24–C26": 1.42, "C28–C32": 1.49, "C32–C33": 1.41, "C33–C35": 1.41, "C35–C37": 1.43, "C32–C39": 1.43, "C37–C39": 1.46}, "bader_charge_e": -0.42, "bader_charges_e": {"Sc1": 1.61, "C2": 0.04, "C6": -0.12, "C7": -0.18, "C9": -0.17, "C11": -0.15, "C13": -0.16, "C15": 0.04, "C19": -0.12, "C20": -0.18, "C22": -0.17, "C24": -0.17, "C26": -0.14, "C28": 0.02, "C32": -0.03, "C33": -0.07, "C35": -0.13, "C37": -0.42, "C39": -0.37}, "work_function_eV": {"the_layer_alone": 4.22, "with_it": 3.44}, "wavenumbers_cm-1": "21i 13 29 38 42 45 59 60 67 76 90 112 118 122 129 161 165 167 189 234 255 259 303 306 324 330 337 340 348 392 575 592 597 598 602 603 620 623 627 701 740 753 763 768 773 779 816 824 834 839 841 853 866 873 908 924 926 952 963 964 974 999 1015 1018 1019 1021 1025 1039 1041 1044 1057 1064 1182 1205 1218 1223 1228 1238 1307 1321 1341 1349 1356 1366 1367 1378 1381 1388 1392 1401 1424 1432 1434 1438 1448 1452 1462 1477 1482 2924 2935 2939 2975 2979 2983 2993 3001 3018 3019 3044 3070 3072 3078 3094 3094 3105 3120 3124 3137 3155"}}, "notes": ["Sc(MeCp)3* is taken as it lands from the gas, with no full bond from its Sc to the slab. A form with one may be much lower, and may be the one in which it lands on another face.", "The clean face's top is no saddle."], "doubts": ["Some of these results are doubtful; see the notes after them."], "notes_on_the_results": {"doubts": ["Sc(MeCp)3* moves distant atoms of the slab or the layer by up to 0.98 Å, so its energy may include a change of the face itself."]}, "run_times": ["a search for a fragment's layers with the learned potential PET-MAD (147 atoms): 6,110 s on 16 vCPUs (AMD EPYC).", "anneals by molecular dynamics, and relaxations with a learned potential, and not DFT, 2 runs (143 to 144 atoms): 109 to 143 s each on one shared H100.", "relaxations with a learned potential, and not DFT, 2 runs (143 to 144 atoms): 2 s each on one shared H100.", "rev-vdW-DF2 relaxation of a slab in our DFT code, 8 runs (143 to 144 atoms): 79 to 552 s each on 16 vCPUs (AMD EPYC, Intel Xeon).", "rev-vdW-DF2 single point on a slab in our DFT code, with a search for lower electronic states, 4 runs (143 to 183 atoms): 164 to 797 s each on 16 vCPUs (AMD EPYC, Intel Xeon).", "a search for a fragment's poses with the learned potential PET-MAD (183 atoms): 3,438 s on 16 vCPUs (Intel Xeon).", "a search for a step's saddles with the learned potential PET-MAD (183 atoms): 4,225 s on 16 vCPUs (AMD EPYC).", "rev-vdW-DF2 search for a saddle and its ends in our DFT code, with the learned potential PET-MAD choosing the steps (183 atoms): 6,049 s on 16 vCPUs (AMD EPYC).", "r²SCAN+rVV10 single point on a slab in our DFT code, with a search for lower electronic states, 2 runs (143 to 183 atoms): 171 to 345 s each on 16 vCPUs (AMD EPYC, Intel Xeon).", "optB88-vdW single point on a slab in our DFT code, with a search for lower electronic states, 2 runs (143 to 183 atoms): 79 to 134 s each on 16 vCPUs (AMD EPYC, Intel Xeon).", "RPBE single point on a slab in our DFT code, with a search for lower electronic states, 2 runs (143 to 183 atoms): 57 to 61 s each on 16 vCPUs (AMD EPYC).", "rev-vdW-DF2 relaxation of a held top in our DFT code, with the learned potential PET-MAD choosing the steps (183 atoms): 572 s on 16 vCPUs (Intel Xeon).", "rev-vdW-DF2 force constants of an adsorbate by finite differences in our DFT code, 7 runs (183 atoms): 1,094 to 3,837 s each on 16 vCPUs (AMD EPYC, Intel Xeon)."]}